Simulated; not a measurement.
{"formula": "BiIBr4", "space_group": "C2/c", "property": "Bader charges", "method": {"name": "r²SCAN+rVV10, with Bader's analysis of the density", "program": "our DFT code", "known_error": "In our tests on over 100 crystals, our DFT code's and VASP's mean charges of an element differed by 0.01 e in the median, and by about 0.3 e at most, in perchlorates, where our DFT code's match a calculation with all the electrons."}, "notes": ["Sites are numbered by element in the order of the structure's list, and are given only where an element's atoms differ by 0.05 e or more.", "A Bader charge is not an oxidation state: in a salt it's usually smaller, and in an alloy it also counts how the atoms share the space.", "Our own script averages the atoms' charges, and gives any maximum of the density on a bond between two like atoms of a non-metal or metalloid to those atoms.", "The values leave out spin–orbit coupling.", "The remaining notes are on the crystal's structure and ground state.", "The gap of a halide in r²SCAN+rVV10 is typically 25 to 35% too narrow, by our tests.", "With spin–orbit coupling a gap in r²SCAN+rVV10 is usually too narrow, so it needn't be nearer the real one than the gap without."], "caution": "The crystal's structure or ground state is in some doubt; see the notes after the results.", "values": {"mean_charges_e": {"Bi": 1.52, "I": 0.2, "Br": -0.43}, "charges_of_unlike_sites_e": {"Br1": -0.37, "Br2": -0.49}, "mean_basin_volumes_Å3": {"Bi": 22.0, "I": 43.5, "Br": 36.9}}, "structure": {"cell": {"a": 6.532, "b": 20.442, "c": 6.994, "beta": 92.8}, "sites": [["Bi", "4e", 0, 0.0588, 0.25], ["I", "4e", 0, 0.6652, 0.25], ["Br", "8f", 0.162, 0.1623, 0.0061], ["Br", "8f", 0.2576, 0.036, 0.5937]], "relaxed_in": "r²SCAN+rVV10", "starting_structure": "a calculated one from the Alexandria database"}, "ground_state": {"method": "r²SCAN+rVV10", "program": "our DFT code", "energy_above_hull_meV_per_atom": 50, "magnetic_order": "none"}, "notes_on_the_results": {"notes": ["The basins leave out 9% of the cell, where the density is under 0.001 electrons per bohr³.", "The remaining notes are on the crystal's structure and ground state.", "The crystal's relaxation moved far from the starting structure."]}, "run_times": {"this_property": ["Our DFT code, r²SCAN+rVV10 single point with Bader charges (12 atoms, 108 k-points): 26 s on 16 vCPUs (Intel Xeon)."]}}